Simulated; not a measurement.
{"formula": "Ta3SeBr7", "space_group": "P3m1", "property": "one free layer's structure and bands, and the energy to peel it off the crystal", "method": {"name": "r²SCAN+rVV10", "program": "dft", "known_error": "In our tests its exfoliation energies lay within the wide scatter of measurements for three crystals and 35% under the one measurement for a fourth, the gaps of 11 monolayers were on average a fifth narrower than tunnelling spectra give on a substrate (which itself narrows them), and the ionisation energies of three dichalcogenides were within 0.15 eV of the usual values on a substrate, so that with the narrow gaps their affinities came out 0.4 to 0.6 eV too large, while wide-gap BN's ionisation energy was 1.5 eV too small."}, "notes": ["The layer is polar, so its ionisation energies and affinities are for its lower face and then its upper one, by the heights in its structure.", "The layer's values leave out spin–orbit coupling, which can narrow a gap by several tenths of an eV, and move its edges, where they have Ta states.", "The shortest contact between the crystal's layers is Se–Br.", "The layer was relaxed with about 14 Å of vacuum between its images, keeping its symmetry, and wasn't tested for distortions or unstable vibrations. Its cell is converged to about 0.3% by its stress, with any steps made between relaxations in fixed cells.", "The space group and the ground state are the bulk crystal's, as are the sizes of the errors in the later notes, though their warnings about the method hold for the layer too."], "caution": "Some of these results are doubtful; see the notes after them.", "structure": {"free_layer": {"layer_group_in_its_standard_setting": "p3m1", "cell": {"a": 7.101, "b": 7.101, "gamma": 120.0}, "columns": ["element", "x", "y", "height_Å"], "atoms": [["Ta", 0.1989, 0.3977, -0.096], ["Ta", 0.1989, 0.8011, -0.096], ["Ta", 0.6023, 0.8011, -0.096], ["Se", 0.3333, 0.6667, 1.811], ["Br", 0.5017, 0.0033, -1.811], ["Br", 0.5017, 0.4983, -1.811], ["Br", 0.9967, 0.4983, -1.811], ["Br", 0.0, 0.0, -1.505], ["Br", 0.3374, 0.1687, 1.298], ["Br", 0.8313, 0.1687, 1.298], ["Br", 0.8313, 0.6626, 1.298]], "relaxed_in": "r²SCAN+rVV10"}, "bulk_crystal": {"cell": {"a": 7.101, "c": 6.464}, "sites": [["Ta", "3d", 0.1345, 0.8655, 0], ["Se", "1a", 0, 0, 0.2935], ["Br", "1b", "1/3", "2/3", 0.7823], ["Br", "3d", 0.5013, 0.4987, 0.2195], ["Br", "3d", 0.8307, 0.1693, 0.7383]], "relaxed_in": "r²SCAN+rVV10", "starting_structure": "a calculated one, made by putting other elements into a structure from the Materials Project or the Crystallography Open Database and relaxing it with the learned potential PET-OMat"}}, "values": {"exfoliation_energy_meV_per_Å2": 17.0, "exfoliation_energy_meV_per_atom": 67, "layer_band_gap_eV": 1.02, "layer_gap_is_direct": true, "layer_valence_top_at": "M", "layer_conduction_bottom_at": "M", "layer_ionisation_energy_eV": [4.84, 5.67], "layer_electron_affinity_eV": [3.82, 4.65], "layer_step_in_vacuum_level_eV": 0.83, "layer_magnetic_order": "none", "layer_thickness_between_outermost_nuclei_Å": 3.62, "layer_strain_when_freed_percent": 0.0, "layer_spacing_in_the_crystal_Å": 6.46, "shortest_contact_between_layers_Å": 3.55}, "ground_state": {"method": "r²SCAN+rVV10", "program": "dft", "energy_above_hull_meV_per_atom": 0, "magnetic_order": "none"}, "notes_on_the_results": {"notes": ["Where the edges lie is less sure than the gap, since other valleys may come close.", "The layer's gap in HSE06 isn't given, since that is set up only for a layer with a gap of its own whose two faces' vacuum levels differ by under 0.5 eV.", "In the DFT code's r²SCAN+rVV10, with no dipole correction, the layer's gap is 1.03 eV with spin–orbit coupling and 1.02 eV without. Without the dipole correction, the field of the layer's images can move both these results, so neither can be set against the 1.02 eV that it has with that correction.", "The gap with spin–orbit coupling isn't given as a value, since its run lacks a dipole correction.", "The remaining notes are on the crystal's structure and ground state.", "At its size, the gap in r²SCAN+rVV10 is typically 20 to 40% too narrow, by our tests, and can be under half the real one."]}, "run_times": {"this_property": ["r²SCAN+rVV10 single point, 7 runs (11 atoms): from 11 s (16 k-points, cell with vacuum) to 35 s (150 k-points) on 4 vCPUs (Intel Xeon), summing to 2.4 min.", "r²SCAN+rVV10 single point, 3 runs (11 atoms, 150 k-points): 6 to 15 s each on 16 vCPUs, summing to 36 s.", "r²SCAN+rVV10 relaxation in a fixed cell (11 atoms, 25 k-points, cell with vacuum, 5 steps): 15 s on 16 vCPUs (Intel Xeon).", "r²SCAN+rVV10 single point with band energies, 4 runs (11 atoms, 16 k-points, cell with vacuum): from 21 s (bands at 14 k-points) to 29 s (bands at 10 k-points) on 4 vCPUs (Intel Xeon), summing to 98 s.", "r²SCAN+rVV10+SOC single point with band energies (11 atoms, 9 k-points, bands at 8 k-points, cell with vacuum): 26 s on 16 vCPUs (Intel Xeon).", "Together these used 36 vCPU-minutes."]}}